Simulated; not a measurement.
{"formula": "Au2Cl3", "space_group": "Fdd2", "property": "band gap", "method": {"name": "HSE06, without phonons or spin–orbit coupling", "program": "dft", "known_error": "We have no test on such magnets, and in our tests on 44 magnetic insulators of 3d metals HSE06 missed the measured gap by 0.7 eV on average."}, "notes": ["Whether the gap is direct is judged in the zone of the magnetic cell, which is twice as large as the crystal's primitive cell and folds its bands.", "HSE06 with spin–orbit coupling isn't set up here for magnets.", "Spin–orbit coupling, which is left out, may change this gap.", "The remaining notes are on the crystal's structure and ground state.", "The ground state's two gaps alone don't show whether spin–orbit coupling has inverted the bands.", "r²SCAN+rVV10 can choose the wrong magnetic order, or give one to a crystal that really has none."], "caution": "The crystal's structure or ground state is in some doubt; see the notes after the results.", "structure": {"cell": {"a": 6.336, "b": 11.057, "c": 13.685}, "sites": [["Au", "16b", 0.0713, 0.1883, 0], ["Cl", "8a", 0, 0, 0.6067], ["Cl", "16b", -0.0026, 0.1601, 0.165]], "relaxed_in": "r²SCAN+rVV10", "starting_structure": "a calculated one from the Alexandria database"}, "values": {"band_gap_eV": 1.06, "gap_type": "indirect", "least_direct_gap_eV": 1.17, "band_gap_with_spin_orbit_eV": null, "sizes_of_the_largest_moments_within_atomic_spheres_μB": {"Au": 0.27, "Cl": 0.11}}, "ground_state": {"method": "r²SCAN+rVV10", "program": "dft", "energy_above_hull_meV_per_atom": 85, "band_gap_eV": 0.28, "band_gap_with_spin_orbit_eV": 0.17, "magnetic_order": "antiferromagnetic"}, "notes_on_the_results": {"notes": ["The remaining notes are on the crystal's structure and ground state.", "The crystal's relaxation moved far from the starting structure.", "In its magnetic order, a distortion strains the crystal by up to 1.0% and shifts atoms by up to 0.05 Å, which is averaged out in the structure that is given."]}, "run_times": {"this_property": ["HSE06 single point with band energies, 2 runs (20 atoms, 18 k-points, spin-polarised): 2.1 min (bands at 7 k-points) and 2.2 min (bands at 6 k-points) on 16 vCPUs (Intel Xeon)."]}}